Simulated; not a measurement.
{"formula": "Rh2CoSb", "space_group": "I4/mmm", "property": "surface energy and work function", "of": {"face": "(1 0 1)", "terminations": ["Sb, with Rh at 0.88 Å beneath it as cut", "Rh, with Co at 0.88 Å beneath it as cut"]}, "method": {"name": "r²SCAN on a slab", "program": "dft", "known_error": "In our r²SCAN tests on four faces of Fe and Ni, work functions were 0.25 to 1.0 eV too low, and Fe's mean surface energy matched measurement; other magnets' are untested."}, "notes": ["The slab was started in the crystal's magnetic order, and no other was tried at the face.", "The surface stress is rough: in our test on one face of a metal, it went from 0.8 to 1.9 N/m with the mesh and the thickness.", "The moments are sizes, for each element's outermost atoms, however deep those lie. Each is within a sphere whose radius is about 0.4 of its atom's shortest bond, so a change in that bond at the face changes the value by that alone.", "The cut breaks 24.1 Rh–Sb (2.70 Å), 12.1 Co–Sb (2.85 Å), 12.1 Rh–Co (2.70 Å) and 12.1 Rh–Rh (2.85 Å) bonds per nm², for the two new faces together.", "The slab's two sides differ, so its energy and stress are their means, and any pair of numbers is in the order of the terminations.", "The slab is bare and stoichiometric. A learned potential (PET-OMat) chose its cut and starting positions, from which r²SCAN relaxed it, with its middle held. A reconstruction may have been missed, and no other thickness was tried.", "The values leave out spin–orbit coupling.", "The remaining notes are on the crystal's structure and ground state.", "r²SCAN puts the magnetic metals Cr, Fe and Co too low in energy beside many of their compounds, so one that has been made can seem unstable, most of all where that element is among its competing phases.", "r²SCAN can give a metal moments that are too large, or that the real one lacks, and can choose the wrong order."], "values": {"mean_surface_energy_J_per_m2": 1.85, "work_function_eV": [4.53, 4.56], "mean_tensile_surface_stress_averaged_over_directions_N_per_m": 3.1, "outer_atoms_move_out_from_slab_middle_A": [{"Sb": -0.05}, {"Rh": -0.2}], "moment_within_spheres_of_topmost_atoms_μB": [{"Co": 1.98}, {"Co": 2.29}], "their_moment_within_spheres_in_the_crystal_μB": [{"Co": 1.98}, {"Co": 1.98}]}, "structure": {"cell": {"a": 4.026, "c": 7.189}, "sites": [["Rh", "4d", 0, 0.5, 0.25], ["Co", "2a", 0, 0, 0], ["Sb", "2b", 0, 0, 0.5]], "relaxed_in": "r²SCAN", "starting_structure": "a calculated one from the Materials Cloud three-dimensional crystals database, as copied in the data set Massive Atomic Diversity", "slab": {"atoms": 12, "thickness_A": 10.5, "surface_cell": {"a": 4.03, "b": 4.58, "gamma": 116.0}}}, "ground_state": {"method": "r²SCAN", "program": "dft", "energy_above_hull_meV_per_atom": 46, "magnetic_order": "ferromagnetic"}, "notes_on_the_results": {"notes": ["Another cut of this face gives 1.81 J/m²."]}, "run_times": {"this_property": ["The learned potential PET-OMat, first guess at the structure, which DFT may not use (4 atoms): 8 s on 4 vCPUs (AMD EPYC).", "The learned potential PET-OMat, screening and relaxations of candidate slabs, 3 runs (at most 96 atoms): from 19 s (1 face) to 2.1 min (13 faces) on 16 vCPUs, summing to 3.1 min.", "r²SCAN relaxation in a fixed cell, 4 runs (spin-polarised, cell with vacuum): from 59 s (12 atoms, 81 k-points, 5 steps) to 4.4 min (24 atoms, 40 k-points, 11 steps) on 16 vCPUs (AMD EPYC), summing to 7.5 min.", "r²SCAN single point, 6 runs (spin-polarised): from 46 s (8 atoms, 1,900 k-points) to 2.9 min (24 atoms, 96 k-points, cell with vacuum) on 16 vCPUs (AMD EPYC), summing to 8.8 min.", "r²SCAN single point, 2 runs (4 atoms, spin-polarised): 80 s (3,724 k-points) and 81 s (3,600 k-points) on 4 vCPUs (AMD EPYC).", "Together these used 5.4 vCPU-hours.", "These runs were for 4 cuts of its faces together."]}}